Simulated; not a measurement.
{"material": "amorphous Zr₀.₆Ca₀.₄O₁.₆ on GaN", "family": "amorphous insulators on GaN and silicon carbide", "design": {"channel": "GaN", "host": "Zr", "guest": "Ca", "share": 0.4, "nitrogen": 0}, "what": "one cell of amorphous Zr₀.₆Ca₀.₄O₁.₆", "formula": "Ca16Zr24O64", "method": "Quenched from the melt with the learned potential PET-MAD, which also gave the vibrations, and relaxed with its cell in r²SCAN (our DFT code). The gap with vibrations is from one snapshot, so its difference from the gap at rest is noisy. A gap is at Γ. It passes over one filled level for every 20 anions, and up to as many empty ones that are spread over fewer than ten atoms. The optical permittivity is from r²SCAN in VASP.", "check_against_measurements": {"summary": "Barriers for holes were compared with 18 photoemission values from three groups, mostly of simple oxides on GaN. A change of insulator within one group's values was 0.63 eV off, against 1.03 eV for predicting no change, but among the metal oxides alone it was hardly better than predicting no change. Barriers for electrons failed the same check (1.6 eV off, no better than no change), and oxynitrides, the interface's own dipole and the other properties are unchecked.", "properties": {"barrier for holes": {"bar": "missed, with an error in a change of 0.63 eV, where 0.5 was allowed and predicting no change gives 1.03", "least_change_taken_as_resolved": "0.65 eV"}}, "failed": {"barrier for electrons": "an error in a change of 1.63 eV, against a bar of 0.50 and 1.60 for predicting no change"}}, "known_limit": "Against 12 measured cases on GaN and SiC, ten of this method's conduction edges were within about 0.8 eV, as often high as low. MgO's was about 3 eV too low, and that of an oxide of Al and Ti 1.5 eV too high. So a change in the barrier for electrons between insulators was no better than predicting none.", "caveats": ["By our own rule, a cell is partly crystallised if its cations' strongest Bragg peak is over half a perfect crystal's. Glassy ones have 0.15 to 0.4 of it, and some lie between.", "The hybrid's gaps of these glasses can miss those of real films by about 2 eV either way. Silica's is 9.9 eV against a measured 8.9 (Afanas'ev and Stesmans, 2000), and MgO's barriers on GaN are 2.3 eV for holes and 0.1 for electrons, against a measured 1.2 and 2.8 (Supardan and colleagues, 2019)."], "quench_ps": 14.1, "partly_crystallised": false, "density_g_cm3": 4.16, "optical_permittivity_zz": 3.702, "gap_ev": {"r2scan": 4.207, "hse06": 5.245, "dielectric_dependent_pbe0": 6.185, "dielectric_dependent_pbe0_with_vibrations": 6.142}, "cations": {"Ca": {"anions_around": 5.625, "median_bond_angstrom": 2.34}, "Zr": {"anions_around": 6.042, "median_bond_angstrom": 2.116}}, "largest_force_left_ev_angstrom": 0.055, "structure_from_learned_potential": {"lattice_angstrom": [[11.547, 0.0, 0.0], [0.0, 11.547, 0.0], [0.0, 0.0, 11.547]], "sites_fractional": [["O", 0.6546, 0.6176, 0.7803], ["Ca", 0.4009, 0.2092, 0.4245], ["Zr", 0.5268, 0.2501, 0.889], ["O", 0.1, 0.1225, 0.5442], ["Ca", 0.1205, 0.7077, 0.4321], ["O", 0.4804, 0.3195, 0.2781], ["O", 0.7501, 0.1289, 0.6268], ["Ca", 0.8004, 0.175, 0.0381], ["O", 0.5334, 0.0172, 0.0972], ["O", 0.9348, 0.2269, 0.1801], ["Zr", 0.9594, 0.8782, 0.8849], ["O", 0.7613, 0.6153, 0.0156], ["O", 0.4162, 0.1361, 0.8197], ["O", 0.9785, 0.6283, 0.5275], ["Zr", 0.6306, 0.402, 0.3477], ["Zr", 0.1509, 0.865, 0.1608], ["O", 0.3863, 0.384, 0.854], ["O", 0.8904, 0.4957, 0.1666], ["Zr", 0.8687, 0.4875, 0.5138], ["O", 0.7997, 0.8672, 0.7822], ["O", 0.8515, 0.3605, 0.9836], ["Ca", 0.2814, 0.0296, 0.915], ["O", 0.5169, 0.7897, 0.2039], ["Zr", 0.7546, 0.0401, 0.7754], ["O", 0.8294, 0.8406, 0.0099], ["O", 0.7305, 0.0865, 0.2072], ["O", 0.7906, 0.3386, 0.5882], ["O", 0.0968, 0.9905, 0.8669], ["O", 0.0919, 0.7228, 0.2369], ["O", 0.9542, 0.0478, 0.6955], ["Zr", 0.0051, 0.6465, 0.7124], ["Zr", 0.6296, 0.2621, 0.5824], ["Zr", 0.123, 0.9822, 0.6733], ["O", 0.8741, 0.5254, 0.6861], ["O", 0.0553, 0.821, 0.7237], ["O", 0.3584, 0.5672, 0.1109], ["O", 0.2135, 0.187, 0.3485], ["Zr", 0.9295, 0.1935, 0.5879], ["O", 0.5873, 0.779, 0.9772], ["Ca", 0.3726, 0.5238, 0.4954], ["Zr", 0.5116, 0.5131, 0.8055], ["O", 0.2596, 0.0251, 0.1175], ["O", 0.7561, 0.8057, 0.2975], ["O", 0.0614, 0.8285, 0.0239], ["O", 0.0875, 0.2486, 0.9926], ["Zr", 0.7404, 0.4611, 0.0806], ["Ca", 0.907, 0.9243, 0.377], ["O", 0.8862, 0.057, 0.9109], ["Zr", 0.3878, 0.8315, 0.4611], ["Zr", 0.8188, 0.2147, 0.308], ["Ca", 0.3137, 0.2705, 0.7008], ["O", 0.6483, 0.2207, 0.3954], ["Zr", 0.7321, 0.7351, 0.8925], ["Zr", 0.0026, 0.3834, 0.0922], ["O", 0.4574, 0.0634, 0.3051], ["Ca", 0.2395, 0.5102, 0.9127], ["O", 0.0909, 0.5211, 0.0342], ["O", 0.2985, 0.9273, 0.7448], ["Zr", 0.4417, 0.7064, 0.0475], ["Zr", 0.1736, 0.0252, 0.4131], ["O", 0.2876, 0.3432, 0.5204], ["O", 0.8901, 0.1139, 0.4261], ["O", 0.4885, 0.231, 0.0555], ["O", 0.2854, 0.7238, 0.5318], ["Zr", 0.6377, 0.6856, 0.3126], ["Ca", 0.6865, 0.8966, 0.1268], ["O", 0.6863, 0.1799, 0.8762], ["O", 0.077, 0.902, 0.4964], ["Ca", 0.1294, 0.1645, 0.1728], ["O", 0.504, 0.6962, 0.4239], ["O", 0.5886, 0.3517, 0.7367], ["Zr", 0.1535, 0.3537, 0.4096], ["Ca", 0.9474, 0.669, 0.0725], ["Zr", 0.0307, 0.162, 0.8527], ["Ca", 0.465, 0.4126, 0.1123], ["Ca", 0.3078, 0.7221, 0.7279], ["Ca", 0.1903, 0.5546, 0.2028], ["O", 0.7144, 0.5806, 0.4434], ["O", 0.9252, 0.6924, 0.8635], ["O", 0.0027, 0.3551, 0.4981], ["O", 0.947, 0.2709, 0.7483], ["Ca", 0.7914, 0.387, 0.7914], ["O", 0.4812, 0.1614, 0.5984], ["O", 0.6163, 0.5344, 0.2162], ["Zr", 0.4489, 0.0069, 0.6823], ["O", 0.8072, 0.3836, 0.3655], ["O", 0.1236, 0.367, 0.2266], ["O", 0.1585, 0.5875, 0.7533], ["O", 0.5932, 0.9833, 0.768], ["Ca", 0.6062, 0.6838, 0.6006], ["O", 0.2021, 0.521, 0.3922], ["O", 0.4012, 0.6339, 0.8882], ["O", 0.3175, 0.82, 0.0702], ["O", 0.0675, 0.9849, 0.2643], ["Zr", 0.4059, 0.9474, 0.1843], ["O", 0.3154, 0.9952, 0.5197], ["O", 0.6893, 0.3086, 0.1788], ["Zr", 0.5655, 0.1645, 0.2041], ["O", 0.2825, 0.8799, 0.3166], ["O", 0.1776, 0.1495, 0.758], ["O", 0.5982, 0.4318, 0.9603], ["O", 0.4481, 0.582, 0.662], ["O", 0.4954, 0.8566, 0.5953], ["O", 0.5452, 0.3993, 0.4976]]}, "structure_after_r2scan": {"lattice_angstrom": [[11.452, 0.083, -0.18], [0.083, 11.422, -0.281], [-0.18, -0.281, 11.774]], "sites_fractional": [["O", 0.6538, 0.6159, 0.7792], ["Ca", 0.404, 0.2214, 0.4199], ["Zr", 0.5295, 0.2562, 0.8831], ["O", 0.1014, 0.1252, 0.5553], ["Ca", 0.1096, 0.7043, 0.4311], ["O", 0.4772, 0.3252, 0.2736], ["O", 0.75, 0.1287, 0.6243], ["Ca", 0.7968, 0.1696, 0.0377], ["O", 0.5267, 0.0104, 0.098], ["O", 0.9333, 0.2252, 0.1813], ["Zr", 0.9643, 0.879, 0.887], ["O", 0.7745, 0.6018, 0.9971], ["O", 0.4172, 0.1401, 0.8104], ["O", 0.9789, 0.6235, 0.5306], ["Zr", 0.6292, 0.4059, 0.3496], ["Zr", 0.1533, 0.8626, 0.1653], ["O", 0.3865, 0.3858, 0.8422], ["O", 0.8934, 0.5009, 0.1681], ["Zr", 0.8663, 0.4868, 0.5152], ["O", 0.8024, 0.8634, 0.7839], ["O", 0.8508, 0.3527, 0.9884], ["Ca", 0.2881, 0.0424, 0.9169], ["O", 0.5182, 0.7889, 0.2087], ["Zr", 0.7573, 0.0391, 0.7693], ["O", 0.829, 0.8438, 0.0109], ["O", 0.7301, 0.0849, 0.2036], ["O", 0.7916, 0.339, 0.5859], ["O", 0.1019, 0.9902, 0.8674], ["O", 0.0951, 0.7201, 0.2345], ["O", 0.9538, 0.05, 0.6962], ["Zr", 0.0063, 0.6462, 0.7123], ["Zr", 0.6297, 0.2631, 0.5802], ["Zr", 0.1256, 0.9818, 0.6769], ["O", 0.8701, 0.5315, 0.6848], ["O", 0.0605, 0.819, 0.7228], ["O", 0.3572, 0.5602, 0.0988], ["O", 0.2082, 0.1864, 0.3569], ["Zr", 0.9284, 0.1958, 0.5911], ["O", 0.5919, 0.7678, 0.9854], ["Ca", 0.3696, 0.5268, 0.498], ["Zr", 0.5096, 0.5168, 0.8027], ["O", 0.2587, 0.0215, 0.119], ["O", 0.7547, 0.8049, 0.3025], ["O", 0.0618, 0.8314, 0.0267], ["O", 0.0907, 0.2406, 0.0], ["Zr", 0.7428, 0.4632, 0.0824], ["Ca", 0.9048, 0.9262, 0.3731], ["O", 0.889, 0.057, 0.9082], ["Zr", 0.3802, 0.8252, 0.4633], ["Zr", 0.8195, 0.2145, 0.3057], ["Ca", 0.3038, 0.2692, 0.6933], ["O", 0.6502, 0.2252, 0.39], ["Zr", 0.7365, 0.7346, 0.8938], ["Zr", 0.0042, 0.3793, 0.0957], ["O", 0.4597, 0.0744, 0.3013], ["Ca", 0.2405, 0.5107, 0.9152], ["O", 0.0934, 0.5121, 0.0372], ["O", 0.3023, 0.9292, 0.745], ["Zr", 0.4438, 0.7003, 0.0496], ["Zr", 0.169, 0.0274, 0.421], ["O", 0.2843, 0.3497, 0.5214], ["O", 0.892, 0.1182, 0.4248], ["O", 0.4913, 0.2273, 0.0447], ["O", 0.2774, 0.7239, 0.5345], ["Zr", 0.6331, 0.6884, 0.3168], ["Ca", 0.6864, 0.8908, 0.131], ["O", 0.6878, 0.1783, 0.8719], ["O", 0.0714, 0.903, 0.4937], ["Ca", 0.1277, 0.1588, 0.1784], ["O", 0.4931, 0.686, 0.4201], ["O", 0.5937, 0.354, 0.7345], ["Zr", 0.1487, 0.3584, 0.4105], ["Ca", 0.9545, 0.6667, 0.0676], ["Zr", 0.0287, 0.1632, 0.855], ["Ca", 0.4727, 0.4108, 0.1111], ["Ca", 0.2994, 0.7228, 0.7308], ["Ca", 0.1988, 0.5497, 0.2041], ["O", 0.709, 0.5809, 0.4453], ["O", 0.9328, 0.6938, 0.8641], ["O", 0.0018, 0.3549, 0.5001], ["O", 0.9506, 0.2775, 0.7516], ["Ca", 0.7952, 0.4003, 0.7951], ["O", 0.4817, 0.1624, 0.5919], ["O", 0.619, 0.5382, 0.2146], ["Zr", 0.4476, 0.0094, 0.6766], ["O", 0.8071, 0.3871, 0.363], ["O", 0.1245, 0.3643, 0.2297], ["O", 0.1589, 0.5819, 0.7554], ["O", 0.5964, 0.9814, 0.7593], ["Ca", 0.6045, 0.6804, 0.6025], ["O", 0.2001, 0.5239, 0.3907], ["O", 0.3972, 0.6375, 0.8878], ["O", 0.3157, 0.8101, 0.0807], ["O", 0.0667, 0.9849, 0.2679], ["Zr", 0.4052, 0.9469, 0.1903], ["O", 0.31, 0.993, 0.5285], ["O", 0.6862, 0.3103, 0.1767], ["Zr", 0.5634, 0.1654, 0.1976], ["O", 0.2857, 0.8855, 0.3196], ["O", 0.1769, 0.15, 0.7663], ["O", 0.5954, 0.4335, 0.9604], ["O", 0.445, 0.5871, 0.6644], ["O", 0.5, 0.8568, 0.5865], ["O", 0.543, 0.4, 0.4955]]}, "run_times": ["r²SCAN and HSE06 on the channel's crystal in our DFT code (4 atoms): 11 s on 16 vCPUs (Intel Xeon).", "melt, quench and vibrations of the glass with PET-MAD, 6 runs (104 atoms): 931 to 984 s each on 4 vCPUs (Intel Xeon).", "r²SCAN relaxation of the glass in our DFT code, 6 runs (104 atoms): 106 to 472 s each on 16 vCPUs (AMD EPYC, Intel Xeon).", "levels of the glass in our DFT code, once with HSE06 and twice with dielectric-dependent PBE0, 6 runs (104 atoms): 231 to 384 s each on 16 vCPUs (AMD EPYC).", "melt and quench of the insulator on the channel with PET-MAD, 10 runs (286 atoms): 710 to 1,575 s each on 16 vCPUs (AMD EPYC, Intel Xeon).", "r²SCAN relaxation of the stack in our DFT code, 10 runs (376 atoms): 304 to 622 s each on 16 vCPUs (AMD EPYC, Intel Xeon)."]}